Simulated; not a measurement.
{"formula": "SrZrN2", "space_group": "R-3m", "property": "surface energy and band edges", "of": {"face": "(1 0 -1 7)", "termination": "half a plane of Sr, with N at 0.70 Å beneath it as cut"}, "method": {"name": "r²SCAN on a slab, with HSE06 for the band edges that are marked so", "program": "dft", "known_error": "In our tests on ten faces, ionisation energies were on average 0.4 eV off in HSE06 and 0.8 in r²SCAN, and up to 1.1 and 1.7 too low (MgO), and seven faces' affinities 0.3 and 0.4 eV off on average, and up to 0.9 and 1.2; the surface energy is untested."}, "notes": ["The cut leaves half of one plane on each side, and a face that ends in a whole plane can have very different values.", "The cut breaks 16.4 Sr–N (2.63 Å) and 6.6 Zr–N (2.28 Å) bonds per nm², for the two new faces together.", "The slab is bare and stoichiometric. A learned potential (PET-OMat) chose its cut and starting positions, from which r²SCAN relaxed it, with its middle held. A reconstruction may have been missed."], "structure": {"cell": {"a": 3.373, "c": 17.751}, "sites": [["Sr", "3a", 0, 0, 0], ["Zr", "3b", 0, 0, 0.5], ["N", "6c", 0, 0, 0.2335]], "relaxed_in": "r²SCAN", "starting_structure": "a calculated one from the Materials Project", "slab": {"atoms": 80, "thickness_A": 19.1, "surface_cell": {"a": 6.75, "b": 9.18, "gamma": 100.6}}}, "values": {"surface_energy_J_per_m2": 1.15, "ionisation_energy_eV": 2.4, "electron_affinity_eV": 1.76, "ionisation_energy_hse06_eV": 2.7, "electron_affinity_hse06_eV": 1.53, "gap_at_face_eV": 0.63, "tensile_surface_stress_averaged_over_directions_N_per_m": 1.0, "outer_atoms_move_out_from_slab_middle_A": {"Sr": 0.1}}, "ground_state": {"method": "r²SCAN", "program": "dft", "energy_above_hull_meV_per_atom": 0, "magnetic_order": "none"}, "notes_on_the_results": {"notes": ["The remaining notes are on the crystal's structure and ground state.", "At its size, the gap in r²SCAN is typically 20 to 40% too narrow, by our tests, and can be under half the real one."]}, "run_times": {"this_property": ["The learned potential PET-OMat, first guess at the structure, which DFT may not use (4 atoms): 10 s on 4 vCPUs (AMD EPYC).", "The learned potential PET-OMat, screening and relaxations of candidate slabs, 3 runs (at most 128 atoms): from 36 s (1 face) to 90 s (13 faces) on 16 vCPUs, summing to 2.8 min.", "r²SCAN relaxation in a fixed cell (24 atoms, 28 k-points, cell with vacuum, 5 steps): 31 s on 4 vCPUs (Intel Xeon 6975P-C).", "r²SCAN single point (24 atoms, 36 k-points, cell with vacuum): 15 s on 16 vCPUs (Intel Xeon).", "r²SCAN single point (4 atoms, 504 k-points): 6 s on 4 vCPUs (AMD EPYC 9R45).", "r²SCAN relaxation in a fixed cell, 5 runs (cell with vacuum): from 22 s (36 atoms, 28 k-points, 5 steps) to 1.9 min (40 atoms, 16 k-points, 13 steps) on 16 vCPUs (AMD EPYC), summing to 4.7 min.", "r²SCAN single point, 7 runs (cell with vacuum): from 14 s (40 atoms, 9 k-points) to 64 s (80 atoms, 20 k-points) on 16 vCPUs (AMD EPYC), summing to 3.7 min.", "r²SCAN single point, 3 runs: from 19 s (8 atoms, 300 k-points) to 20 s (8 atoms, 360 k-points) on 4 vCPUs (AMD EPYC), summing to 59 s.", "r²SCAN single point with band energies, 3 runs (cell with vacuum): from 33 s (36 atoms, 36 k-points, bands at 28 k-points) to 88 s (80 atoms, 20 k-points, bands at 17 k-points) on 16 vCPUs (AMD EPYC), summing to 2.8 min.", "r²SCAN single point with band energies, 2 runs (4 atoms, bands at 1 k-point): 5 s (256 k-points) and 6 s (432 k-points) on 4 vCPUs (AMD EPYC).", "HSE06 single point with band energies (4 atoms, 256 k-points, bands at 1 k-point): 7 s on 16 vCPUs (AMD EPYC).", "HSE06 single point, 3 runs (cell with vacuum): from 28 s (24 atoms, 15 k-points) to 1.9 min (56 atoms, 6 k-points) on 16 vCPUs (AMD EPYC), summing to 3.4 min.", "Together these used 4.8 vCPU-hours.", "These runs were for 3 cuts of its faces together."]}}